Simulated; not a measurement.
{"formula": "InGaP2", "space_group": "P-4m2", "property": "point defect", "of": {"defect": "Ce on In's site"}, "method": {"name": "r²SCAN supercell at one k-point, searched from several starting structures in PBEsol, corrected for its size, and set against HSE06's band edges, with the energies of the states that are stable or nearly so from a larger supercell of 96 atoms", "program": "VASP 6.6.1, with our DFT code for the band edges and the permittivity, and pydefect 0.10.1 for the correction", "known_error": "Levels of a 4f shell weren't checked against measurement, but in r²SCAN Eu's lay 1.1 and 2.9 eV nearer the valence band, in two crystals, than an empirical model of spectra puts them; formation energies were 0.5 eV off for Schottky and Frenkel pairs, nearly all in halides, and a like calculation of neutral oxygen vacancies was 0.8 eV off; those tests had no larger supercell."}, "notes": ["Charges from +1 to −3 were calculated, in a supercell of 48 atoms whose images lie 10.6 Å apart. There, at one mean-value k-point, away from Γ, VASP relaxed 21 defect structures with PBEsol, and then, with r²SCAN, the best at each charge that the defect held. A relaxation stops, often at its first step in the second functional, once it is predicted to gain under 4 meV more in the first or 8 meV in the second, and that gain is counted. One that runs out of steps may have up to 50 meV left. The size correction (after Kumagai and Oba) uses a static permittivity of 12.2 to 12.3 by axis.", "Where Ce has a partly filled d or f shell, its levels are less sure, since r²SCAN misplaces such a shell. Spin–orbit coupling is left out, though it is strong in the f shell of Ce.", "Only the nearest neighbours are listed, so longer bonds may be left out.", "The remaining notes are on the crystal's structure and ground state.", "The gap in r²SCAN is typically 20 to 30% too narrow, by our tests."], "caution": "Some of these results are doubtful; see the notes after them.", "structure": {"cell": {"a": 4.002, "c": 5.718}, "sites": [["In", "1a", 0, 0, 0], ["Ga", "1c", 0.5, 0.5, 0.5], ["P", "2g", 0, 0.5, 0.2714]], "relaxed_in": "r²SCAN", "starting_structure": "an ordered model of a disordered alloy, made by putting other elements into a structure from the Materials Project or the Crystallography Open Database and relaxing it with the learned potential PET-OMat"}, "values": {"host_band_gap_eV": 1.75, "stable_charges": [1, 0], "further_charges_may_be_stable": true, "transition_levels": [{"charges": "+1/0", "above_valence_band_eV": 0.27, "below_conduction_band_eV": 1.48}], "formation_energy_with_fermi_level_at_valence_band_top_eV": {"+1": 2.18, "0": 2.46}, "formation_energy_with_fermi_level_in_mid_gap_eV": 2.46, "growth_for_these_energies": {"favours_the_defect": "most", "chemical_potentials_from_elements_at_0_K_eV": {"Ce": -3.44, "In": -0.66}, "in_equilibrium_with": ["the phases into which the crystal would decompose, in its place", "solid GaP from the Materials Project", "solid CeP from the Materials Project"]}, "unpaired_electrons": {"+1": 0, "0": 1}, "capture_of_a_carrier": {"charge_before": 1, "captures": "electron", "zero_phonon_line_eV": 1.48, "relaxation_energy_eV": 0.15, "mean_phonon_energy_meV": 29, "huang_rhys_factor": null, "classical_barrier_to_nonradiative_capture_eV": null, "emission_peak_if_radiative_eV": 1.33, "emission_width_at_300_K_eV": 0.22}}, "ground_state": {"method": "r²SCAN", "program": "our DFT code", "energy_above_hull_meV_per_atom": 29, "magnetic_order": "none"}, "notes_on_the_results": {"notes": ["Aligned by the mean electrostatic potential, HSE06's valence-band top lies 0.25 eV below r²SCAN's, and its conduction-band bottom 0.15 eV above r²SCAN's, whose gap is 1.35 eV with the supercell's settings. Unless it is said below, a deep level stays put while those edges move, so its depth changes by that edge's shift.", "With r²SCAN, VASP also relaxed the states that are stable or nearly so in a larger supercell, of 96 atoms whose images lie 14.0 Å apart, and corrected them likewise. That changed their energies by +0.10 eV at +1 and +0.11 eV at 0. The results include those changes, while the structures, the relaxation that follows a capture and the energy of any state that wasn't run there are the first cell's. Counting from the valence-band top, the first cell alone gave (+1/0) at 0.27 eV. A still larger cell might move the formation energy by up to as much again, either way.", "Not every state passed its checks in the larger supercell: at a charge of −1, a carrier that was held in the first cell didn't stay localised there. So that cell gives no settled energy at a charge of −1. Any figure for that charge is only rough, and takes its change from the nearest states that passed, as +0.11 eV at −1.", "It isn't known whether the defect can turn negative.", "At a charge of +1, it has 4 P at 2.66 to 2.75 Å, where In had 4 P at 2.53 Å, and lies 0.3 Å off the site. At a charge of 0, with one unpaired electron and 95% of the atoms' spin on one Ce, it has 4 P at 2.72 to 2.75 Å, where In had 4 P at 2.53 Å.", "These energies put the crystal 29 meV per atom above its competing phases of other formulas, which is within the functional's error, so it is taken as level with them, which narrows the chemical potentials' range or fixes them.", "At a charge of +1 the defect can capture an electron from the conduction-band bottom, which frees 1.48 eV. The atoms then move, by 2.6 amu^½ Å in mass-weighted distance, and give 0.15 eV to phonons, so the emission peaks at 1.33 eV. Of that relaxation, 0.04 eV is the correction for the cell's size, mostly for the ions' polarisation beyond it. The motion and its forces are only those within the cell. By the forces that set off that motion, the phonons' mean energy is 29 meV. That makes the band 0.15 eV wide at half its height in the cold, and 0.22 eV at 300 K. The classical barrier to capture and the Huang–Rhys factor are too sensitive to the small forces that were left on the initial structure to be given. Any error in HSE06's gap passes into these energies. Stiff modes rule the phonons' mean energy, so a Huang–Rhys factor made from it would be a lower bound. This isn't the light of a transition within Ce's own d or f shells, which wasn't calculated. In our tests in GaN, this method's emission peaks were 0.15 to 0.9 eV too low.", "These numbers aren't settled, and are only for information. With the Fermi level at the valence-band top, the formation energy came out at 4.60 eV at a charge of −1.", "With the Fermi level at the valence-band top, the formation energy is 7.10 eV at a charge of −2 and 9.86 eV at −3. By these runs those charges are never stable, and in a larger cell the defect may not keep them.", "The remaining notes are on the crystal's structure and ground state.", "Another structure of this formula, one from Alexandria in space group I-42d, lies 17 meV per atom below the crystal."]}, "run_times": {"this_property": ["Our DFT code, r²SCAN single point (4 atoms, 96 k-points): 8 s on 4 vCPUs (Intel Xeon Platinum 8488C).", "Our DFT code, HSE06 single point with band energies (4 atoms, 245 k-points, bands at 1 k-point): 27 s on 16 vCPUs (AMD EPYC).", "Our DFT code, r²SCAN single point with band energies (4 atoms, 245 k-points, bands at 4 k-points): 6 s on 4 vCPUs (AMD EPYC).", "Our DFT code, r²SCAN DFPT Γ-point phonons, permittivity and Born charges with their ground state (4 atoms, 256 k-points, 864-point k-mesh for the density and further k-points of its own for the field's response): 58 s on 4 vCPUs (Intel Xeon 6975P-C).", "pydefect, finite-size charge corrections, 25 runs: 2 to 4 s each on 4 vCPUs (AMD EPYC), summing to 58 s.", "Its runs, timed or not, include those on the perfect crystal, and any on an element, but not those behind its hull of competing phases."]}}